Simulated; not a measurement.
{"formula": "CaCd2", "space_group": "Imma", "property": "Bader charges", "method": {"name": "r²SCAN, with Bader's analysis of the density", "program": "our DFT code", "known_error": "In our tests on over 100 crystals, our DFT code's and VASP's mean charges of an element differed by 0.01 e in the median, and by about 0.3 e at most, in perchlorates, where our DFT code's match a calculation with all the electrons."}, "notes": ["A Bader charge is not an oxidation state: in a salt it's usually smaller, and in an alloy it also counts how the atoms share the space.", "Our own script averages the atoms' charges, and gives any maximum of the density on a bond between two like atoms of a non-metal or metalloid to those atoms.", "Electrons between the atoms, as in an electride, count as an atom's unless the density has a maximum there."], "values": {"mean_charges_e": {"Ca": 1.38, "Cd": -0.69}, "mean_basin_volumes_Å3": {"Ca": 16.0, "Cd": 31.2}}, "structure": {"cell": {"a": 4.934, "b": 7.565, "c": 8.39}, "sites": [["Ca", "4e", 0, 0.25, 0.0404], ["Cd", "8h", 0, 0.0473, 0.6649]], "relaxed_in": "r²SCAN", "starting_structure": "a calculated one from the Materials Project"}, "ground_state": {"method": "r²SCAN", "program": "our DFT code", "energy_above_hull_meV_per_atom": 0, "magnetic_order": "none"}, "run_times": {"this_property": ["Our DFT code, r²SCAN single point with Bader charges (6 atoms, 576 k-points): 20 s on 4 vCPUs (AMD EPYC)."]}}